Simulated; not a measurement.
{"formula": "SrReO4Cl", "space_group": "C2/m", "property": "spin–orbit splittings at the band edges", "method": {"name": "r²SCAN with spin–orbit coupling", "program": "dft", "known_error": "In our tests on 11 semiconductors with no atom heavier than tellurium, r²SCAN's split-off energies were typically 5% under the measured ones (in Carrier and Wei, arXiv:cond-mat/0403409), while its gaps are usually too narrow, and its spin splittings have had only one test against measurement (Sakano et al., arXiv:1205.3005)."}, "notes": ["The bands, and so the gap, were made self-consistent with spin–orbit coupling, with no atom moved.", "The crystal has an inversion, which with time reversal keeps every level twofold, so no band's spins are split.", "Coordinates of k are in the reciprocal axes of the conventional cell.", "The remaining notes are on the crystal's structure and ground state.", "The gap in r²SCAN is typically 20 to 30% too narrow, by our tests."], "caution": "The crystal's structure or ground state is in some doubt; see the notes after the results.", "values": {"r²SCAN_gap_without_the_coupling_eV": 2.63, "r²SCAN_gap_with_the_coupling_eV": 2.6, "valence_top_at": "near k = (0.08, 0.64, 0)", "conduction_bottom_at": "zone-boundary point k = (0, 0, 0.5)", "valence_spin_splitting_meV": 0, "valence_spin_splitting_coefficient_α_eV_Å": 0, "conduction_spin_splitting_meV": 0, "conduction_spin_splitting_coefficient_α_eV_Å": 0}, "structure": {"cell": {"a": 10.59, "b": 7.813, "c": 7.271, "beta": 105.71}, "sites": [["Sr", "4i", 0.2109, 0, 0.1275], ["Re", "4i", 0.3653, 0, 0.7402], ["O", "4i", 0.3008, 0, 0.4965], ["O", "4i", 0.466, 0, 0.2077], ["O", "8j", 0.185, 0.3219, 0.156], ["Cl", "4i", 0.0256, 0, 0.7604]], "relaxed_in": "r²SCAN", "starting_structure": "a calculated one, made by putting other elements into a structure from the Materials Project or the Crystallography Open Database and relaxing it with the learned potential PET-OMat"}, "ground_state": {"method": "r²SCAN", "program": "dft", "energy_above_hull_meV_per_atom": 40, "magnetic_order": "none"}, "notes_on_the_results": {"notes": ["Without the coupling, neither edge is a threefold level that lies clear of the other bands, so no split-off energy is given.", "The remaining notes are on the crystal's structure and ground state.", "The crystal lies 40 meV per atom above another structure of this formula, one built by analogy with a form of PbReO₄Cl, in space group Pmn2_1."]}, "run_times": {"this_property": ["r²SCAN+SOC single point with band energies (14 atoms, 30 k-points, with a search for the band edges over many further k-points): 20 s on 16 vCPUs (Intel Xeon)."]}}